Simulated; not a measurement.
{"series": "A free film of a compound in the phase antipolar orthorhombic (Pbca) with (001) faces, 6 layers of cations thick, at its crystal's own lattice, bare, doped with 1 × (2 Al for the host's cation and 1 O vacancy) in the cell", "what_changes": "the compound", "about": "These values are gathered from the members' own records, and the series may have further members that aren't given here. A pair of members is compared in the methods that have both. The methods disagree on it if two put it in opposite orders, each by more than any stated margin, and it's otherwise too close to tell if one is within that margin. Signs are counted likewise. A percentage is null where the mean size is within the margin. Agreement between methods doesn't show that they're right.", "quantities": [{"quantity": "the segregation energy from the middle to the top layer, in eV for each atom of the first-named dopant", "methods_and_checks": ["Single points, in VASP unless another code is named, on r²SCAN+rVV10 structures that the learned potential PET-MAD searched, at 0 K with static nuclei. One-shot HSE06 is HSE06's energy and levels on r²SCAN+rVV10's orbitals, without self-consistency. Each member is in the lowest form that was found to keep its phase and its dopants' depth, and their sites in those needn't be alike. r²SCAN+rVV10's segregation energies, against 4 estimated from annealed surfaces (Y in ZrO2 and Al2O3, Ca in MgO and Mg in Al2O3): 143% off on average (our mark is 50%), and 3 are too large in size; 4 of 4 have the right sign. This missed our marks. Their trends across dopants, and the solution energies, are unchecked. A search with twice the effort, from another seed, found a lower form, by over 0.05 eV a cell, in 3 of 35 of the dopants' depths that keep their phase. The largest gain was 1.05 eV a cell, or 70% of their mean solution energy."], "members": [{"member": "HfO2", "note": "Its record lists doubts. With the dopants in the second layer, the O vacancy has ended at or partly at the top face, so the values there include its own segregation. Both faces are grooved, as each outer plane has only half of its cations, in ridges. The layers here are equal groups of cations in order of height, so the top one is the ridge and half of the plane under it, and the second has the rest of that plane and half of the next. The middle has that one's other half, so a dopant there can lie as near a face as one in the second layer. Depths count from halfway up the ridge.", "r²SCAN+rVV10": -1.437, "r²SCAN": -1.291, "PBEsol": -1.188, "LDA": -1.421, "one-shot HSE06": -1.239}, {"member": "ZrO2", "note": "Its record lists doubts. With the dopants in the second layer, the O vacancy has ended at or partly at the top face, so the values there include its own segregation. Both faces are grooved, as each outer plane has only half of its cations, in ridges. The layers here are equal groups of cations in order of height, so the top one is the ridge and half of the plane under it, and the second has the rest of that plane and half of the next. The middle has that one's other half, so a dopant there can lie as near a face as one in the second layer. Depths count from halfway up the ridge.", "r²SCAN+rVV10": -1.323, "r²SCAN": -1.194, "PBEsol": -1.113, "LDA": -1.347, "one-shot HSE06": -1.179}], "agreement": {"margin": 0.03, "all methods": {"on_each_member's_sign": {"agree": 2, "disagree": 0}, "on_each_pair's_order": {"agree": 1, "disagree": 0}}, "r²SCAN against r²SCAN+rVV10": {"on_each_member's_sign": {"agree": 2, "disagree": 0}, "on_each_pair's_order": {"agree": 1, "disagree": 0}, "mean_difference": 0.138, "mean_absolute_difference_as_percent_of_the_mean_size": 10.0, "mean_absolute_difference_in_changes_between_members_as_percent_of_their_mean_size": 14.9}, "PBEsol against r²SCAN+rVV10": {"on_each_member's_sign": {"agree": 2, "disagree": 0}, "on_each_pair's_order": {"agree": 1, "disagree": 0}, "mean_difference": 0.23, "mean_absolute_difference_as_percent_of_the_mean_size": 16.6, "mean_absolute_difference_in_changes_between_members_as_percent_of_their_mean_size": 34.2}, "LDA against r²SCAN+rVV10": {"on_each_member's_sign": {"agree": 2, "disagree": 0}, "on_each_pair's_order": {"agree": 1, "disagree": 0}, "mean_difference": -0.004, "mean_absolute_difference_as_percent_of_the_mean_size": 1.4, "mean_absolute_difference_in_changes_between_members_as_percent_of_their_mean_size": 35.1}, "one-shot HSE06 against r²SCAN+rVV10": {"on_each_member's_sign": {"agree": 2, "disagree": 0}, "on_each_pair's_order": {"agree": 1, "disagree": 0}, "mean_difference": 0.171, "mean_absolute_difference_as_percent_of_the_mean_size": 12.4, "mean_absolute_difference_in_changes_between_members_as_percent_of_their_mean_size": 47.4}}}, {"quantity": "the segregation energy from the middle to the second layer, in eV for each atom of the first-named dopant", "methods_and_checks": ["Single points, in VASP unless another code is named, on r²SCAN+rVV10 structures that the learned potential PET-MAD searched, at 0 K with static nuclei. One-shot HSE06 is HSE06's energy and levels on r²SCAN+rVV10's orbitals, without self-consistency. Each member is in the lowest form that was found to keep its phase and its dopants' depth, and their sites in those needn't be alike. r²SCAN+rVV10's segregation energies, against 4 estimated from annealed surfaces (Y in ZrO2 and Al2O3, Ca in MgO and Mg in Al2O3): 143% off on average (our mark is 50%), and 3 are too large in size; 4 of 4 have the right sign. This missed our marks. Their trends across dopants, and the solution energies, are unchecked. A search with twice the effort, from another seed, found a lower form, by over 0.05 eV a cell, in 3 of 35 of the dopants' depths that keep their phase. The largest gain was 1.05 eV a cell, or 70% of their mean solution energy."], "members": [{"member": "HfO2", "note": "Its record lists doubts. With the dopants in the second layer, the O vacancy has ended at or partly at the top face, so the values there include its own segregation. Both faces are grooved, as each outer plane has only half of its cations, in ridges. The layers here are equal groups of cations in order of height, so the top one is the ridge and half of the plane under it, and the second has the rest of that plane and half of the next. The middle has that one's other half, so a dopant there can lie as near a face as one in the second layer. Depths count from halfway up the ridge.", "r²SCAN+rVV10": -0.93, "r²SCAN": -0.982, "PBEsol": -0.836, "LDA": -0.791, "one-shot HSE06": -1.088}, {"member": "ZrO2", "note": "Its record lists doubts. With the dopants in the second layer, the O vacancy has ended at or partly at the top face, so the values there include its own segregation. Both faces are grooved, as each outer plane has only half of its cations, in ridges. The layers here are equal groups of cations in order of height, so the top one is the ridge and half of the plane under it, and the second has the rest of that plane and half of the next. The middle has that one's other half, so a dopant there can lie as near a face as one in the second layer. Depths count from halfway up the ridge.", "r²SCAN+rVV10": -0.944, "r²SCAN": -0.908, "PBEsol": -0.842, "LDA": -0.898, "one-shot HSE06": -0.972}], "agreement": {"margin": 0.03, "all methods": {"on_each_member's_sign": {"agree": 2, "disagree": 0}, "on_each_pair's_order": {"agree": 0, "disagree": 1}}, "r²SCAN against r²SCAN+rVV10": {"on_each_member's_sign": {"agree": 2, "disagree": 0}, "on_each_pair's_order": {"agree": 0, "disagree": 0, "too_close_to_tell": 1}, "mean_difference": -0.008, "mean_absolute_difference_as_percent_of_the_mean_size": 4.7, "mean_absolute_difference_in_changes_between_members_as_percent_of_their_mean_size": null}, "PBEsol against r²SCAN+rVV10": {"on_each_member's_sign": {"agree": 2, "disagree": 0}, "on_each_pair's_order": {"agree": 0, "disagree": 0, "too_close_to_tell": 1}, "mean_difference": 0.098, "mean_absolute_difference_as_percent_of_the_mean_size": 10.5, "mean_absolute_difference_in_changes_between_members_as_percent_of_their_mean_size": null}, "LDA against r²SCAN+rVV10": {"on_each_member's_sign": {"agree": 2, "disagree": 0}, "on_each_pair's_order": {"agree": 0, "disagree": 0, "too_close_to_tell": 1}, "mean_difference": 0.0925, "mean_absolute_difference_as_percent_of_the_mean_size": 9.9, "mean_absolute_difference_in_changes_between_members_as_percent_of_their_mean_size": null}, "one-shot HSE06 against r²SCAN+rVV10": {"on_each_member's_sign": {"agree": 2, "disagree": 0}, "on_each_pair's_order": {"agree": 0, "disagree": 0, "too_close_to_tell": 1}, "mean_difference": -0.093, "mean_absolute_difference_as_percent_of_the_mean_size": 9.9, "mean_absolute_difference_in_changes_between_members_as_percent_of_their_mean_size": null}}}, {"quantity": "the segregation energy from the second to the top layer, in eV for each atom of the first-named dopant", "methods_and_checks": ["Single points, in VASP unless another code is named, on r²SCAN+rVV10 structures that the learned potential PET-MAD searched, at 0 K with static nuclei. One-shot HSE06 is HSE06's energy and levels on r²SCAN+rVV10's orbitals, without self-consistency. Each member is in the lowest form that was found to keep its phase and its dopants' depth, and their sites in those needn't be alike. r²SCAN+rVV10's segregation energies, against 4 estimated from annealed surfaces (Y in ZrO2 and Al2O3, Ca in MgO and Mg in Al2O3): 143% off on average (our mark is 50%), and 3 are too large in size; 4 of 4 have the right sign. This missed our marks. Their trends across dopants, and the solution energies, are unchecked. A search with twice the effort, from another seed, found a lower form, by over 0.05 eV a cell, in 3 of 35 of the dopants' depths that keep their phase. The largest gain was 1.05 eV a cell, or 70% of their mean solution energy."], "members": [{"member": "HfO2", "note": "Its record lists doubts. With the dopants in the second layer, the O vacancy has ended at or partly at the top face, so the values there include its own segregation. Both faces are grooved, as each outer plane has only half of its cations, in ridges. The layers here are equal groups of cations in order of height, so the top one is the ridge and half of the plane under it, and the second has the rest of that plane and half of the next. The middle has that one's other half, so a dopant there can lie as near a face as one in the second layer. Depths count from halfway up the ridge.", "r²SCAN+rVV10": -0.508, "r²SCAN": -0.309, "PBEsol": -0.352, "LDA": -0.63, "one-shot HSE06": -0.15}, {"member": "ZrO2", "note": "Its record lists doubts. With the dopants in the second layer, the O vacancy has ended at or partly at the top face, so the values there include its own segregation. Both faces are grooved, as each outer plane has only half of its cations, in ridges. The layers here are equal groups of cations in order of height, so the top one is the ridge and half of the plane under it, and the second has the rest of that plane and half of the next. The middle has that one's other half, so a dopant there can lie as near a face as one in the second layer. Depths count from halfway up the ridge.", "r²SCAN+rVV10": -0.379, "r²SCAN": -0.286, "PBEsol": -0.271, "LDA": -0.449, "one-shot HSE06": -0.208}], "agreement": {"margin": 0.03, "all methods": {"on_each_member's_sign": {"agree": 2, "disagree": 0}, "on_each_pair's_order": {"agree": 0, "disagree": 1}}, "r²SCAN against r²SCAN+rVV10": {"on_each_member's_sign": {"agree": 2, "disagree": 0}, "on_each_pair's_order": {"agree": 0, "disagree": 0, "too_close_to_tell": 1}, "mean_difference": 0.146, "mean_absolute_difference_as_percent_of_the_mean_size": 32.9, "mean_absolute_difference_in_changes_between_members_as_percent_of_their_mean_size": 82.2}, "PBEsol against r²SCAN+rVV10": {"on_each_member's_sign": {"agree": 2, "disagree": 0}, "on_each_pair's_order": {"agree": 1, "disagree": 0}, "mean_difference": 0.132, "mean_absolute_difference_as_percent_of_the_mean_size": 29.8, "mean_absolute_difference_in_changes_between_members_as_percent_of_their_mean_size": 37.2}, "LDA against r²SCAN+rVV10": {"on_each_member's_sign": {"agree": 2, "disagree": 0}, "on_each_pair's_order": {"agree": 1, "disagree": 0}, "mean_difference": -0.096, "mean_absolute_difference_as_percent_of_the_mean_size": 21.6, "mean_absolute_difference_in_changes_between_members_as_percent_of_their_mean_size": 40.3}, "one-shot HSE06 against r²SCAN+rVV10": {"on_each_member's_sign": {"agree": 2, "disagree": 0}, "on_each_pair's_order": {"agree": 0, "disagree": 1}, "mean_difference": 0.265, "mean_absolute_difference_as_percent_of_the_mean_size": 59.6, "mean_absolute_difference_in_changes_between_members_as_percent_of_their_mean_size": 145.0}}}, {"quantity": "the solution energy in the middle, against the dopants' and the host's own compounds, in eV for each atom of the first-named dopant", "methods_and_checks": ["Single points, in VASP unless another code is named, on r²SCAN+rVV10 structures that the learned potential PET-MAD searched, at 0 K with static nuclei. One-shot HSE06 is HSE06's energy and levels on r²SCAN+rVV10's orbitals, without self-consistency. Each member is in the lowest form that was found to keep its phase and its dopants' depth, and their sites in those needn't be alike. r²SCAN+rVV10's segregation energies, against 4 estimated from annealed surfaces (Y in ZrO2 and Al2O3, Ca in MgO and Mg in Al2O3): 143% off on average (our mark is 50%), and 3 are too large in size; 4 of 4 have the right sign. This missed our marks. Their trends across dopants, and the solution energies, are unchecked. A search with twice the effort, from another seed, found a lower form, by over 0.05 eV a cell, in 3 of 35 of the dopants' depths that keep their phase. The largest gain was 1.05 eV a cell, or 70% of their mean solution energy."], "members": [{"member": "HfO2", "note": "Its record lists doubts. With the dopants in the second layer, the O vacancy has ended at or partly at the top face, so the values there include its own segregation. Both faces are grooved, as each outer plane has only half of its cations, in ridges. The layers here are equal groups of cations in order of height, so the top one is the ridge and half of the plane under it, and the second has the rest of that plane and half of the next. The middle has that one's other half, so a dopant there can lie as near a face as one in the second layer. Depths count from halfway up the ridge.", "r²SCAN+rVV10": 1.473, "r²SCAN": 1.392, "PBEsol": 1.311, "LDA": 1.451, "one-shot HSE06": 1.358}, {"member": "ZrO2", "note": "Its record lists doubts. With the dopants in the second layer, the O vacancy has ended at or partly at the top face, so the values there include its own segregation. Both faces are grooved, as each outer plane has only half of its cations, in ridges. The layers here are equal groups of cations in order of height, so the top one is the ridge and half of the plane under it, and the second has the rest of that plane and half of the next. The middle has that one's other half, so a dopant there can lie as near a face as one in the second layer. Depths count from halfway up the ridge.", "r²SCAN+rVV10": 1.461, "r²SCAN": 1.385, "PBEsol": 1.313, "LDA": 1.467, "one-shot HSE06": 1.369}], "agreement": {"margin": 0.03, "all methods": {"on_each_member's_sign": {"agree": 2, "disagree": 0}, "on_each_pair's_order": {"agree": 0, "disagree": 0, "too_close_to_tell": 1}}, "r²SCAN against r²SCAN+rVV10": {"on_each_member's_sign": {"agree": 2, "disagree": 0}, "on_each_pair's_order": {"agree": 0, "disagree": 0, "too_close_to_tell": 1}, "mean_difference": -0.0785, "mean_absolute_difference_as_percent_of_the_mean_size": 5.4, "mean_absolute_difference_in_changes_between_members_as_percent_of_their_mean_size": null}, "PBEsol against r²SCAN+rVV10": {"on_each_member's_sign": {"agree": 2, "disagree": 0}, "on_each_pair's_order": {"agree": 0, "disagree": 0, "too_close_to_tell": 1}, "mean_difference": -0.155, "mean_absolute_difference_as_percent_of_the_mean_size": 10.6, "mean_absolute_difference_in_changes_between_members_as_percent_of_their_mean_size": null}, "LDA against r²SCAN+rVV10": {"on_each_member's_sign": {"agree": 2, "disagree": 0}, "on_each_pair's_order": {"agree": 0, "disagree": 0, "too_close_to_tell": 1}, "mean_difference": -0.008, "mean_absolute_difference_as_percent_of_the_mean_size": 1.0, "mean_absolute_difference_in_changes_between_members_as_percent_of_their_mean_size": null}, "one-shot HSE06 against r²SCAN+rVV10": {"on_each_member's_sign": {"agree": 2, "disagree": 0}, "on_each_pair's_order": {"agree": 0, "disagree": 0, "too_close_to_tell": 1}, "mean_difference": -0.104, "mean_absolute_difference_as_percent_of_the_mean_size": 7.1, "mean_absolute_difference_in_changes_between_members_as_percent_of_their_mean_size": null}}}, {"quantity": "the solution energy in the top layer, against the dopants' and the host's own compounds, in eV for each atom of the first-named dopant", "methods_and_checks": ["Single points, in VASP unless another code is named, on r²SCAN+rVV10 structures that the learned potential PET-MAD searched, at 0 K with static nuclei. One-shot HSE06 is HSE06's energy and levels on r²SCAN+rVV10's orbitals, without self-consistency. Each member is in the lowest form that was found to keep its phase and its dopants' depth, and their sites in those needn't be alike. r²SCAN+rVV10's segregation energies, against 4 estimated from annealed surfaces (Y in ZrO2 and Al2O3, Ca in MgO and Mg in Al2O3): 143% off on average (our mark is 50%), and 3 are too large in size; 4 of 4 have the right sign. This missed our marks. Their trends across dopants, and the solution energies, are unchecked. A search with twice the effort, from another seed, found a lower form, by over 0.05 eV a cell, in 3 of 35 of the dopants' depths that keep their phase. The largest gain was 1.05 eV a cell, or 70% of their mean solution energy."], "members": [{"member": "HfO2", "note": "Its record lists doubts. With the dopants in the second layer, the O vacancy has ended at or partly at the top face, so the values there include its own segregation. Both faces are grooved, as each outer plane has only half of its cations, in ridges. The layers here are equal groups of cations in order of height, so the top one is the ridge and half of the plane under it, and the second has the rest of that plane and half of the next. The middle has that one's other half, so a dopant there can lie as near a face as one in the second layer. Depths count from halfway up the ridge.", "r²SCAN+rVV10": 0.035, "r²SCAN": 0.101, "PBEsol": 0.123, "LDA": 0.031, "one-shot HSE06": 0.119}, {"member": "ZrO2", "note": "Its record lists doubts. With the dopants in the second layer, the O vacancy has ended at or partly at the top face, so the values there include its own segregation. Both faces are grooved, as each outer plane has only half of its cations, in ridges. The layers here are equal groups of cations in order of height, so the top one is the ridge and half of the plane under it, and the second has the rest of that plane and half of the next. The middle has that one's other half, so a dopant there can lie as near a face as one in the second layer. Depths count from halfway up the ridge.", "r²SCAN+rVV10": 0.138, "r²SCAN": 0.191, "PBEsol": 0.2, "LDA": 0.12, "one-shot HSE06": 0.19}], "agreement": {"margin": 0.03, "all methods": {"on_each_member's_sign": {"agree": 2, "disagree": 0}, "on_each_pair's_order": {"agree": 1, "disagree": 0}}, "r²SCAN against r²SCAN+rVV10": {"on_each_member's_sign": {"agree": 2, "disagree": 0}, "on_each_pair's_order": {"agree": 1, "disagree": 0}, "mean_difference": 0.0595, "mean_absolute_difference_as_percent_of_the_mean_size": 68.8, "mean_absolute_difference_in_changes_between_members_as_percent_of_their_mean_size": 12.6}, "PBEsol against r²SCAN+rVV10": {"on_each_member's_sign": {"agree": 2, "disagree": 0}, "on_each_pair's_order": {"agree": 1, "disagree": 0}, "mean_difference": 0.075, "mean_absolute_difference_as_percent_of_the_mean_size": 86.7, "mean_absolute_difference_in_changes_between_members_as_percent_of_their_mean_size": 25.2}, "LDA against r²SCAN+rVV10": {"on_each_member's_sign": {"agree": 2, "disagree": 0}, "on_each_pair's_order": {"agree": 1, "disagree": 0}, "mean_difference": -0.011, "mean_absolute_difference_as_percent_of_the_mean_size": 12.7, "mean_absolute_difference_in_changes_between_members_as_percent_of_their_mean_size": 13.6}, "one-shot HSE06 against r²SCAN+rVV10": {"on_each_member's_sign": {"agree": 2, "disagree": 0}, "on_each_pair's_order": {"agree": 1, "disagree": 0}, "mean_difference": 0.068, "mean_absolute_difference_as_percent_of_the_mean_size": 78.6, "mean_absolute_difference_in_changes_between_members_as_percent_of_their_mean_size": 31.1}}}, {"quantity": "the change in the top's vacuum level over the bottom's, with the dopants in the top layer, in eV", "methods_and_checks": ["Single points, in VASP unless another code is named, on r²SCAN+rVV10 structures that the learned potential PET-MAD searched, at 0 K with static nuclei. One-shot HSE06 is HSE06's energy and levels on r²SCAN+rVV10's orbitals, without self-consistency. Each member is in the lowest form that was found to keep its phase and its dopants' depth, and their sites in those needn't be alike. It hasn't been checked against measurements. A search with twice the effort, from another seed, found a lower form, by over 0.05 eV a cell, in 3 of 35 of the dopants' depths that keep their phase. The largest gain was 1.05 eV a cell, or 70% of their mean solution energy. A doped film often has several nearly tied forms, and which is lowest can change the vacuum's step by 1 eV, or as much as its whole size."], "members": [{"member": "HfO2", "note": "Its record lists doubts. With the dopants in the second layer, the O vacancy has ended at or partly at the top face, so the values there include its own segregation. Both faces are grooved, as each outer plane has only half of its cations, in ridges. The layers here are equal groups of cations in order of height, so the top one is the ridge and half of the plane under it, and the second has the rest of that plane and half of the next. The middle has that one's other half, so a dopant there can lie as near a face as one in the second layer. Depths count from halfway up the ridge.", "r²SCAN+rVV10": -0.88, "r²SCAN": -0.88, "PBEsol": -0.82, "LDA": -0.82}, {"member": "ZrO2", "note": "Its record lists doubts. With the dopants in the second layer, the O vacancy has ended at or partly at the top face, so the values there include its own segregation. Both faces are grooved, as each outer plane has only half of its cations, in ridges. The layers here are equal groups of cations in order of height, so the top one is the ridge and half of the plane under it, and the second has the rest of that plane and half of the next. The middle has that one's other half, so a dopant there can lie as near a face as one in the second layer. Depths count from halfway up the ridge.", "r²SCAN+rVV10": -0.7, "r²SCAN": -0.7, "PBEsol": -0.64, "LDA": -0.66}], "agreement": {"margin": 0.05, "all methods": {"on_each_member's_sign": {"agree": 2, "disagree": 0}, "on_each_pair's_order": {"agree": 1, "disagree": 0}}, "r²SCAN against r²SCAN+rVV10": {"on_each_member's_sign": {"agree": 2, "disagree": 0}, "on_each_pair's_order": {"agree": 1, "disagree": 0}, "mean_difference": 0.0, "mean_absolute_difference_as_percent_of_the_mean_size": 0.0, "mean_absolute_difference_in_changes_between_members_as_percent_of_their_mean_size": 0.0}, "PBEsol against r²SCAN+rVV10": {"on_each_member's_sign": {"agree": 2, "disagree": 0}, "on_each_pair's_order": {"agree": 1, "disagree": 0}, "mean_difference": 0.06, "mean_absolute_difference_as_percent_of_the_mean_size": 7.6, "mean_absolute_difference_in_changes_between_members_as_percent_of_their_mean_size": 0.0}, "LDA against r²SCAN+rVV10": {"on_each_member's_sign": {"agree": 2, "disagree": 0}, "on_each_pair's_order": {"agree": 1, "disagree": 0}, "mean_difference": 0.05, "mean_absolute_difference_as_percent_of_the_mean_size": 6.3, "mean_absolute_difference_in_changes_between_members_as_percent_of_their_mean_size": 11.1}}}]}